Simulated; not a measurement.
{"formula": "Sn3GeS4", "space_group": "Pm", "property": "lattice thermal conductivity", "of": {"temperature_K": 300}, "method": {"name": "the phonons' Boltzmann equation with three-phonon, four-phonon and isotope scattering, and wave-like tunnelling between branches, on forces from r²SCAN+rVV10", "program": "The DFT code, phono3py 4.13 and FourPhonon 1.3, with our own scripts for the force constants", "known_error": "In our test of r²SCAN+rVV10 near 300 K on 14 crystals of layers or chains, and none of molecules, it was typically a factor of 1.4 from the measured value, and mostly too high."}, "notes": ["Sn and Ge are ordered here on sites with like surroundings, over which a real sample may mix them at random. The conductivity is the ordered model's. Scattering by disorder is left out, so the disordered alloy's may be several times lower, above all where it mixes unlike masses.", "The conductivity is a mean over directions, for the perfect lattice as it is at 0 K, whether or not that survives to this temperature.", "The force constants were fitted to the forces in 178 randomly displaced supercells, with Born charges found by perturbation theory with r²SCAN.", "Across weak bonds the value is the least sure: in three layered crystals, other random supercells moved it by 11 to 24%, and the ratio of the best direction to the worst by up to 37%.", "The strongest bonds set the cubic forces' share, which says little of a loosely held atom.", "The carriers' medians are weighted by the heat that each mode carries, and that of the free path needn't be the product of the other two. These medians follow whichever modes still carry the heat, so more scattering can raise them.", "The carriers' speed along a direction is only its part that way, and the figures that name no direction are of the mean.", "Branches are counted from the lowest at each wavevector.", "The phonons' mesh has 1,275 wavevectors, and a listed mode's share of the heat is that of all its equivalent wavevectors together. The modes nearest Γ also stand for the longer waves that the mesh misses, so their shares, and those of the lowest frequencies, depend on the mesh.", "Tunnelling between branches is in the conductivity, and is left out of the shares of the heat and of the medians.", "An element's sites are numbered in the order in which the structure lists them.", "Wavevectors q are in the reciprocal axes of the conventional cell.", "The values leave out spin–orbit coupling."], "caution": "The crystal's structure or ground state is in some doubt; see the notes after the results.", "structure": {"cell": {"a": 4.446, "b": 3.87, "c": 11.003, "beta": 90.12}, "sites": [["Sn", "1a", 0, 0, 0], ["Sn", "1a", 0.2444, 0, 0.4868], ["Sn", "1b", 0.4963, 0.5, 0.7304], ["Ge", "1b", 0.7311, 0.5, 0.2333], ["S", "1a", 0.3857, 0, 0.2534], ["S", "1a", 0.8876, 0, 0.7606], ["S", "1b", 0.3904, 0.5, 0.9632], ["S", "1b", 0.8531, 0.5, 0.4478]], "relaxed_in": "r²SCAN+rVV10", "starting_structure": "a calculated one from the Open Quantum Materials Database"}, "values": {"conductivity_W_per_m_K": 2.2, "conductivity_by_axis_W_per_m_K": {"a": 1.6, "b": 4.1, "c": 1.1}, "isotopically_pure_conductivity_W_per_m_K": 2.3, "conductivity_in_100_nm_grains_W_per_m_K": 1.7, "conductivity_by_axis_within_one_100_nm_grain_W_per_m_K": {"a": 1.2, "b": 3.2, "c": 0.75}, "frequency_below_which_heat_is_carried_in_100_nm_grains_cm-1": {"50%": 53, "90%": 116}, "percent_of_heat_by_the_lowest_three_branches_in_100_nm_grains": 46, "lattice_thermal_diffusivity_mm2_per_s": 1.4, "isochoric_heat_capacity_MJ_per_m3_K": 1.65, "heat_carriers": {"median_free_path_nm": 15, "median_speed_km_per_s": 1.6, "median_lifetime_ps": 8.5, "percent_of_heat_capacity_that_carries_half_the_heat": 1.9}, "heat_carriers_along_the_best_direction": {"median_speed_km_per_s": 1.4, "median_lifetime_ps": 7.5, "percent_of_heat_capacity_that_carries_half_the_heat": 2.4}, "heat_carriers_along_the_worst_direction": {"median_speed_km_per_s": 1.5, "median_lifetime_ps": 20, "percent_of_heat_capacity_that_carries_half_the_heat": 0.17}, "frequency_below_which_heat_is_carried_cm-1": {"50%": 43, "90%": 106}, "percent_of_heat_by_frequency_cm-1": {"0 to 25": 25, "25 to 50": 32, "50 to 75": 21, "75 to 100": 11, "100 to 125": 5, "125 to 150": 0, "150 to 175": 0, "175 to 200": 1, "200 to 225": 2, "over 225": 3}, "percent_of_heat_by_branch": {"1": 20, "2": 18, "3": 19, "4": 7, "5": 7, "6": 7, "7 to 24": 23}, "modes_that_carry_the_most_heat": [{"branch": 3, "at": "q = (0, 1/17, 0)", "equivalent_wavevectors": 2, "frequency_cm-1": 22, "speed_km_per_s": 4.1, "lifetime_ps": 66, "percent_of_heat": 3.1}, {"branch": 3, "at": "q = (1/15, 1/17, 0)", "equivalent_wavevectors": 4, "frequency_cm-1": 30, "speed_km_per_s": 4.0, "lifetime_ps": 29, "percent_of_heat": 2.3}, {"branch": 3, "at": "q = (1/15, 0, 0)", "equivalent_wavevectors": 2, "frequency_cm-1": 14, "speed_km_per_s": 2.8, "lifetime_ps": 98, "percent_of_heat": 2.1}, {"branch": 3, "at": "q = (0, 1/17, 1/5)", "equivalent_wavevectors": 4, "frequency_cm-1": 29, "speed_km_per_s": 3.6, "lifetime_ps": 22, "percent_of_heat": 1.6}, {"branch": 2, "at": "q = (0, 1/17, 0)", "equivalent_wavevectors": 2, "frequency_cm-1": 14, "speed_km_per_s": 2.7, "lifetime_ps": 67, "percent_of_heat": 1.4}, {"branch": 2, "at": "q = (1/15, 0, 0)", "equivalent_wavevectors": 2, "frequency_cm-1": 13, "speed_km_per_s": 2.6, "lifetime_ps": 72, "percent_of_heat": 1.4}, {"branch": 3, "at": "q = (1/15, 1/17, −1/5)", "equivalent_wavevectors": 4, "frequency_cm-1": 34, "speed_km_per_s": 3.5, "lifetime_ps": 21, "percent_of_heat": 1.2}, {"branch": 2, "at": "q = (0, 1/17, 1/5)", "equivalent_wavevectors": 4, "frequency_cm-1": 18, "speed_km_per_s": 2.3, "lifetime_ps": 42, "percent_of_heat": 1.2}], "heat_capacity_weighted_anharmonic_linewidth_percent_of_frequency": 2.1, "cubic_forces_at_classical_thermal_displacements_percent_of_harmonic": 21, "four_phonon_percent_of_heat_carrying_phonons_scattering": 9, "tunnelling_percent_of_conductivity": 5}, "ground_state": {"method": "r²SCAN+rVV10", "program": "dft", "energy_above_hull_meV_per_atom": 15, "magnetic_order": "none"}, "notes_on_the_results": {"notes": ["The conductivity would be 11% higher without four-phonon scattering, and 4% lower in the relaxation-time approximation.", "Our own correction for the longest sound waves, which phono3py's mesh samples poorly, gives 10% of the conductivity.", "The grains' walls are taken to scatter every phonon. The conductivity in grains includes 0.12 W/(m K) of tunnelling, which was calculated again with the walls' scattering added to the modes' widths. The values by axis within one grain include tunnelling.", "Tunnelling isn't calculated again for the mean values without four-phonon scattering and with one isotope of each element, but is held at 0.12 W/(m K).", "By the fitted force constants, the lowest optical mode at Γ is 43 cm⁻¹, moving the atoms mostly along a, with 73% of its kinetic energy on Sn (34% on Sn2 and 21% on Sn1), 16% on S and 11% on Ge; and the lowest mode of the waves that double the cell, at q = (0, 0, 1/2), is 29 cm⁻¹, moving the atoms mostly along a, with 74% of its kinetic energy on Sn (40% on Sn1 and 29% on Sn3) and 19% on S. Under 40 cm⁻¹ the fit can be off by tens of cm⁻¹, and can hide a weak instability. A mode can be low because its atoms are heavy, so these shares needn't show which atom is held most loosely.", "A separate calculation of its harmonic spectrum, by frozen waves, found no imaginary mode at its own wavevectors.", "The remaining notes are on the crystal's structure and ground state.", "At its size, the gap in r²SCAN+rVV10 is typically 20 to 40% too narrow, by our tests, and can be under half the real one."]}, "run_times": {"this_property": ["Drawing of randomly displaced supercells: 1 s on 4 vCPUs (AMD EPYC).", "r²SCAN+rVV10 single point, 144 runs: from 5 s (32 atoms, 10 k-points) to 18 s (40 atoms, 2×2×2 k-mesh) on 16 vCPUs (AMD EPYC), summing to 24 min.", "r²SCAN+rVV10 single point, 38 runs (24 atoms, 12 k-points): 12 to 21 s each on 4 vCPUs (AMD EPYC), summing to 11 min.", "r²SCAN DFPT permittivity and Born charges with their ground state (8 atoms, 120 k-points, further k-points of its own for the field's response): 38 s on 16 vCPUs (AMD EPYC).", "phono3py and FourPhonon, phonon Boltzmann transport with three-phonon scattering and randomly sampled four-phonon processes, after a fit of force constants to given forces (8 atoms, 1,275 three-phonon q-points): 12 min on 16 vCPUs (AMD EPYC).", "Together these used 10 vCPU-hours."]}}